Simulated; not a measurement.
{"formula": "BaMg2H6", "space_group": "P4/mmm", "property": "spin–orbit splittings at the band edges", "method": {"name": "r²SCAN with spin–orbit coupling", "program": "dft", "known_error": "In our tests on 11 semiconductors with no atom heavier than tellurium, r²SCAN's split-off energies were typically 5% under the measured ones (in Carrier and Wei, arXiv:cond-mat/0403409), while its gaps are usually too narrow, and its spin splittings have had only one test against measurement (Sakano et al., arXiv:1205.3005)."}, "notes": ["The bands, and so the gap, were made self-consistent with spin–orbit coupling, with no atom moved.", "The crystal has an inversion, which with time reversal keeps every level twofold, so no band's spins are split.", "The remaining notes are on the crystal's structure and ground state.", "The gap in r²SCAN is typically 20 to 30% too narrow, by our tests."], "values": {"r²SCAN_gap_without_the_coupling_eV": 3.13, "r²SCAN_gap_with_the_coupling_eV": 3.13, "valence_top_at": "Γ", "conduction_bottom_at": "M", "valence_spin_splitting_meV": 0, "valence_spin_splitting_coefficient_α_eV_Å": 0, "conduction_spin_splitting_meV": 0, "conduction_spin_splitting_coefficient_α_eV_Å": 0}, "structure": {"cell": {"a": 3.873, "c": 8.284}, "sites": [["Ba", "1a", 0, 0, 0], ["Mg", "2h", 0.5, 0.5, 0.283], ["H", "1c", 0.5, 0.5, 0], ["H", "1d", 0.5, 0.5, 0.5], ["H", "4i", 0, 0.5, 0.226]], "relaxed_in": "r²SCAN", "starting_structure": "a calculated one, made by putting other elements into a structure from the Materials Project or the Crystallography Open Database and relaxing it with the learned potential PET-OMat"}, "ground_state": {"method": "r²SCAN", "program": "dft", "energy_above_hull_meV_per_atom": 36, "magnetic_order": "none"}, "notes_on_the_results": {"notes": ["Without the coupling, neither edge is a threefold level that lies clear of the other bands, so no split-off energy is given."]}, "run_times": {"this_property": ["r²SCAN+SOC single point with band energies (9 atoms, 72 k-points, with a search for the band edges over many further k-points): 5 s on 16 vCPUs (Intel Xeon)."]}}